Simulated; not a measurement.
{"subject": "A step of wet etching: the Si–H bond of Si(GeH₃)₃–H, attacked in water by HO₂⁻, as an oxidant, with 3 further water molecules", "context": "The cluster is a free molecule that stands for one site of SiGe, with no lattice to hold it. The etchant is met in the SC-1 clean. Clusters and etchants are crossed systematically, so this needn't be a workable etch, and one step's rate isn't a film's etch rate.", "cluster_smiles": "[GeH3][Si:1]([GeH3])([GeH3])[H:2]", "etchant_smiles": "[O-:3][OH:4]", "numbered_atoms": "1 is the centre, 2 leaves it, and 3 or an atom like it attacks, and parts from 4. Protons on N, O, S and halogens are free to move, so the names are of the starting forms.", "total_charge": -1, "method": {"search": "A learned potential (OrbMol-v2), with a correction for the solvent that we fitted to DFT, searched at random for the complexes, intermediates and saddles, with protons passing directly or by way of the other molecules. It kept only paths on which the named etchant breaks the named bond, though a water may bind the centre too, and which leave the cluster's other bonds whole. So an attack by another of the molecules, on another bond or on a capping group may be faster. Most of that search ran on a quicker network that we taught to copy the potential, which then refined the lowest. All structures are closed shells, so no path by way of radicals, or of the solid's own electrons and holes, was searched.", "structures_and_vibrations": "B3LYP-D4 in PySCF, in a C-PCM continuum of water with SMD's radii (but at least 2 Å for metals), then converged the lowest candidates, followed each saddle downhill to both its ends by relaxations in short steps, and gave the vibrations, by differences of its forces. Its basis is def2-SVP on H to F, and def2-TZVP on heavier atoms without the main groups' f functions, with diffuse functions on N, chalcogens and halogens. Every structure, vibration and energy here is from DFT or beyond. ", "energies": "Final energies are single points by PySCF, in the def2-TZVPD basis with density fitting, in SMD's continuum of water at 25 °C, with SMD18's radii for Br and I and at least 2 Å for each metal. Elements past Kr have def2's scalar-relativistic core potentials, and there is no other relativity, no spin–orbit coupling and no counterpoise correction. The second continuum is C-PCM, with 1.2 times the van der Waals radii (1.32 Å for H, and at least 2.4 Å for metals) and no surface tensions. The values in a vacuum are on the same structures. There most ions with two or more negative charges don't bind their last electrons, which only the basis holds in. CCSD(T) is a composite estimate of its basis limit in a vacuum, with ωB97M-V's solvation energy added: Hartree–Fock in quadruple zeta, MP2's correlation extrapolated from triple and quadruple zeta (both by PySCF), and Psi4's DLPNO-CCSD(T) less its local MP2 in triple zeta, with its normal cut-offs, but for a tight one on pairs and looser ones on triples. The bases are jun-cc-pV(n+d)Z for H, B to F and Al to Cl, cc-pwCVnZ for the d block, and aug-cc-pwCVnZ less its highest diffuse shell for the heavier p block, with core potentials from Cu on. The d block's outer cores and the heavier p block's d shells are correlated, and other cores are frozen. On 14 small reactions of ours, the local approximation was 0.014 eV (0.6% of their mean size) from canonical CCSD(T) on average, and at most 0.04 eV (3%), and bound every complex a little too weakly.", "charges_and_bond_orders": "Charges, Wiberg's bond orders (both in intrinsic atomic orbitals) and frontier levels are ωB97M-V's in SMD. Atoms are numbered by their lines in that point's own structure, and angles are in degrees.", "free_energies": "A free energy adds to each method's energy the zero-point and thermal terms of a rigid rotor and harmonic oscillator, with Grimme's free-rotor entropy for soft modes, at 1 mol/L. Each state is the lowest arrangement that was found for it, with no symmetry number or entropy of conformers, so values are for one bond. Changes of conformer and of hydrogen bonds, the moves of protons away from an intermediate's centre or within the reactants' and products' complexes, and a metal's uptake of water are all taken to be fast.", "barriers_and_rates": "The barrier is the largest rise in free energy along the path, from the separate reactants, their complex, or any intermediate that is reached before that rise's top. B3LYP-D4, with estimated thermal terms, judges which minima off the path are so reached. But where such a minimum seemed deep enough to raise the barrier, and its way in lay within about 30 kJ/mol of that top, ωB97M-V at 25 °C settles it for all methods. Every method's barrier is along the path that is lowest by ωB97M-V, which needn't be its own lowest. Rates are Eyring's, with no tunnelling or recrossing. The continuum is that of pure water at 25 °C at every temperature, which is a rough stand-in for a hot or concentrated bath, and its own entropy is counted in the energy. Bringing molecules together costs a gas's entropy here, so a barrier from the separate reactants probably grows too fast with temperature, by roughly 15 kJ/mol in 100 K, and these rates give no reliable activation energy."}, "known_errors": "These calculations missed their check against measurements, in every method. On 31 measured rates of molecules in water, ωB97M-V's barriers are 13 kJ/mol (17%) off on average, which is over a hundredfold in rate. It orders 49 of 53 clearly different pairs of molecules' rates rightly, but its differences are about as far off as the measured ones are large. Against 19 etch rates of Si, Ge and their compounds, each taken as one site's barrier, it's 27 kJ/mol (30%) off, and orders only 16 of 21 clear pairs rightly, so it doesn't predict selectivities. Its 22 activation energies are 30 kJ/mol (51%) too low on average. No molecule tested an oxidation, fluoride's attack on Si, or any bond of Si or Ge but Si–O, and nothing tested HfO₂, ZrO₂, a low-k film or any III–V compound but AlN. For Si–Si and Si–H bonds, ωB97M-V's barriers are 4 kJ/mol (5%) off on average against five etch rates of silicon, in baths with no oxidant. In our oxidations by peroxides, ωB97M-V is on average 14 kJ/mol (about 12% of the barrier) above CCSD(T) at 100 highest saddles whose O–O is over 1.7 Å, by up to 49, but on average level with it at 292 shorter ones. So a barrier with a long O–O is probably too high, and its choice between two mechanisms with unlike O–O lengths is unreliable. The products' complex is the lowest oxidised form that was found, which may lie further steps beyond the last saddle. In our own tests, three new searches in place of the one, with an earlier and less thorough way of following them up, moved 102 barriers by 4 kJ/mol (6%) on average, 13 of them by over 10, and by at most 26. Converging and vibrating the structures again in a triple-zeta basis on every atom moved 21 smaller cases' barriers by 1.2 kJ/mol (1.4%) on average, and by at most 4. The forces leave out the grid's response. Adding it, on a finer grid, moved 34 structures' free energies by 0.3 kJ/mol on average (0.4% of a typical barrier), and by at most 3.", "separate_reactants": {"about": "The zero of every level is the cluster alone at 1 mol/L, and the etchant together with its waters at 1 mol/L, each in the continuum. The etchant's waters are arranged as in a further search, for forms with fewer hydrogen bonds, whose softer vibrations lower the free energy. ", "cluster": {"centre": "Si2", "centre's_charge": 0.14, "centre's_neighbours": [{"atoms": "Si2–H8", "group": "H, which leaves", "length_ang": 1.49, "bond_order": 0.96, "charge": -0.1}, {"atoms": "Si2–Ge1", "group": "GeH₃", "length_ang": 2.39, "bond_order": 0.99, "charge": 0.24, "angle_from_the_leaving_atom": 109}, {"atoms": "Si2–Ge3", "group": "GeH₃", "length_ang": 2.391, "bond_order": 0.99, "charge": 0.24, "angle_from_the_leaving_atom": 109}, {"atoms": "Si2–Ge4", "group": "GeH₃", "length_ang": 2.39, "bond_order": 0.99, "charge": 0.24, "angle_from_the_leaving_atom": 109}], "highest_filled_eV": -9.488, "lowest_empty_eV": 1.269}, "etchant_with_its_waters": {"molecules": "HO₂⁻ + 3 H₂O", "highest_filled_eV": -8.871, "imaginary_modes_counted_as_real_per_cm": ["54i"]}}, "mechanism": "oxidation in several steps", "lowest_path_found": [{"point": "the reactants' complex", "molecules": "Ge₃SiH₁₀ + HO₂⁻ + 3 H₂O", "free_energy_at_25_C_kJ_per_mol": {"ωB97M-V": 31.8, "PBE0-D3(BJ)": 32.8, "r²SCAN-D4": 32.1, "LC-ωPBE-D3(BJ)": 33.7, "ωB97M-V in C-PCM": 44.4}, "energy_without_thermal_terms_by_ωB97M-V_kJ_per_mol": -28.8, "centre": "Si2", "centre's_charge": 0.13, "centre's_neighbours": [{"atoms": "Si2–H5", "group": "H, which leaves", "length_ang": 1.492, "bond_order": 0.96, "charge": -0.1}, {"atoms": "Si2–Ge1", "group": "GeH₃", "length_ang": 2.391, "bond_order": 0.99, "charge": 0.25, "angle_from_the_leaving_atom": 108}, {"atoms": "Si2–Ge3", "group": "GeH₃", "length_ang": 2.39, "bond_order": 0.99, "charge": 0.25, "angle_from_the_leaving_atom": 107}, {"atoms": "Si2–Ge4", "group": "GeH₃", "length_ang": 2.391, "bond_order": 0.99, "charge": 0.24, "angle_from_the_leaving_atom": 108}]}, {"point": "saddle 1", "what": "Between the two ends of its descents, Si2–O6 forms.", "unstable_mode_per_cm": "81i", "that_mode_mostly_changes": ["Si2–O6"], "free_energy_at_25_C_kJ_per_mol": {"ωB97M-V": 49.0, "PBE0-D3(BJ)": 55.5, "r²SCAN-D4": 48.8, "LC-ωPBE-D3(BJ)": 58.9, "ωB97M-V in C-PCM": 40.6}, "energy_without_thermal_terms_by_ωB97M-V_kJ_per_mol": -25.4, "centre": "Si2", "centre's_charge": 0.25, "centre's_neighbours": [{"atoms": "Si2–H5", "group": "H, which leaves", "length_ang": 1.531, "bond_order": 0.84, "charge": -0.22}, {"atoms": "Si2–Ge1", "group": "GeH₃", "length_ang": 2.396, "bond_order": 0.96, "charge": 0.22, "angle_from_the_leaving_atom": 97}, {"atoms": "Si2–Ge3", "group": "GeH₃", "length_ang": 2.388, "bond_order": 0.97, "charge": 0.23, "angle_from_the_leaving_atom": 97}, {"atoms": "Si2–Ge4", "group": "GeH₃", "length_ang": 2.391, "bond_order": 0.97, "charge": 0.23, "angle_from_the_leaving_atom": 97}, {"atoms": "Si2–O6", "group": "O(O)", "length_ang": 2.277, "bond_order": 0.17, "charge": -0.54, "hydrogen_bonds_accepted": 2, "angle_from_the_leaving_atom": 177}]}, {"point": "intermediate 1", "what": "an adduct", "molecules": "Ge₃SiH₁₁O₂⁻ + 3 H₂O", "free_energy_at_25_C_kJ_per_mol": {"ωB97M-V": 30.6, "PBE0-D3(BJ)": 35.8, "r²SCAN-D4": 27.9, "LC-ωPBE-D3(BJ)": 45.9, "ωB97M-V in C-PCM": 19.9}, "energy_without_thermal_terms_by_ωB97M-V_kJ_per_mol": -38.2, "centre": "Si2", "centre's_charge": 0.47, "centre's_neighbours": [{"atoms": "Si2–H5", "group": "H, which leaves", "length_ang": 1.492, "bond_order": 0.9, "charge": -0.15}, {"atoms": "Si2–Ge1", "group": "GeH₃", "length_ang": 2.408, "bond_order": 0.92, "charge": 0.17, "angle_from_the_leaving_atom": 123}, {"atoms": "Si2–Ge3", "group": "GeH₃", "length_ang": 2.58, "bond_order": 0.7, "charge": -0.02, "angle_from_the_leaving_atom": 88}, {"atoms": "Si2–Ge4", "group": "GeH₃", "length_ang": 2.395, "bond_order": 0.95, "charge": 0.18, "angle_from_the_leaving_atom": 119}, {"atoms": "Si2–O6", "group": "O(O)", "length_ang": 1.881, "bond_order": 0.38, "charge": -0.53, "hydrogen_bonds_accepted": 2, "angle_from_the_leaving_atom": 91}]}, {"point": "saddle 2", "what": "Between the two ends of its descents, H5–O6 forms, Si2–H5 breaks and O6–O7 breaks.", "unstable_mode_per_cm": "682i", "that_mode_mostly_changes": ["H5–O6", "O6–O7"], "free_energy_at_25_C_kJ_per_mol": {"ωB97M-V": 107.5, "PBE0-D3(BJ)": 92.0, "r²SCAN-D4": 58.2, "LC-ωPBE-D3(BJ)": 136.2, "ωB97M-V in C-PCM": 99.2}, "energy_without_thermal_terms_by_ωB97M-V_kJ_per_mol": 42.4, "centre": "Si2", "centre's_charge": 0.53, "centre's_neighbours": [{"atoms": "Si2–H5", "group": "H, which leaves", "length_ang": 1.583, "bond_order": 0.6, "charge": -0.09}, {"atoms": "Si2–Ge1", "group": "GeH₃", "length_ang": 2.404, "bond_order": 0.93, "charge": 0.16, "angle_from_the_leaving_atom": 123}, {"atoms": "Si2–Ge3", "group": "GeH₃", "length_ang": 2.408, "bond_order": 0.92, "charge": 0.16, "angle_from_the_leaving_atom": 125}, {"atoms": "Si2–Ge4", "group": "GeH₃", "length_ang": 2.478, "bond_order": 0.81, "charge": 0.09, "angle_from_the_leaving_atom": 88}, {"atoms": "Si2–O6", "group": "O(O)", "length_ang": 1.764, "bond_order": 0.51, "charge": -0.61, "hydrogen_bonds_accepted": 0, "angle_from_the_leaving_atom": 60}], "other_changing_bonds": [{"atoms": "H5–O6", "length_ang": 1.685, "bond_order": 0.23}, {"atoms": "O6–O7", "length_ang": 1.734, "bond_order": 0.67}]}, {"point": "the products' complex", "molecules": "Ge₃SiH₉O⁻ + 4 H₂O", "free_energy_at_25_C_kJ_per_mol": {"ωB97M-V": -395.8, "PBE0-D3(BJ)": -394.2, "r²SCAN-D4": -397.0, "LC-ωPBE-D3(BJ)": -393.9, "ωB97M-V in C-PCM": -396.9}, "energy_without_thermal_terms_by_ωB97M-V_kJ_per_mol": -469.1, "centre": "Si2", "centre's_charge": 0.69, "centre's_neighbours": [{"atoms": "Si2–H5", "group": "H(O), which leaves", "length_ang": 4.258, "bond_order": 0, "charge": 0.38}, {"atoms": "Si2–Ge1", "group": "GeH₃", "length_ang": 2.405, "bond_order": 0.92, "charge": 0.16}, {"atoms": "Si2–Ge3", "group": "GeH₃", "length_ang": 2.406, "bond_order": 0.92, "charge": 0.15}, {"atoms": "Si2–Ge4", "group": "GeH₃", "length_ang": 2.406, "bond_order": 0.92, "charge": 0.16}, {"atoms": "Si2–O6", "group": "O", "length_ang": 1.62, "bond_order": 0.9, "charge": -1.01, "hydrogen_bonds_accepted": 3}], "imaginary_modes_counted_as_real_per_cm": ["4i"]}], "barrier": {"at_25_C_kJ_per_mol": {"ωB97M-V": 107.5, "PBE0-D3(BJ)": 92.0, "r²SCAN-D4": 58.2, "LC-ωPBE-D3(BJ)": 136.2, "ωB97M-V in C-PCM": 99.2}, "range_over_the_methods_kJ_per_mol": 78.0, "that_range_as_percent_of_ωB97M-V's_barrier": 73, "by_ωB97M-V_it_runs": "from the separate reactants to saddle 2", "its_parts_by_ωB97M-V_kJ_per_mol": {"energy_in_a_vacuum": -45.1, "the_continuum": 87.5, "zero_point_energy": 3.9, "thermal_enthalpy": -2.0, "minus_T_times_entropy": 63.3}, "the_same_rise_by_the_structures'_B3LYP-D4_kJ_per_mol": 101.2}, "rates": [{"celsius": 25, "barrier_by_ωB97M-V_kJ_per_mol": 107.5, "log10_of_the_rate_per_second_with_1_mol_per_L_of_etchant": {"ωB97M-V": -6.0, "PBE0-D3(BJ)": -3.3, "r²SCAN-D4": 2.6, "LC-ωPBE-D3(BJ)": -11.1, "ωB97M-V in C-PCM": -4.6}, "log10_of_the_dilute_rate_constant_from_the_separate_reactants_by_ωB97M-V_L_per_mol_s": -6.0}, {"celsius": 80, "barrier_by_ωB97M-V_kJ_per_mol": 118.7, "log10_of_the_rate_per_second_with_1_mol_per_L_of_etchant": {"ωB97M-V": -4.7, "PBE0-D3(BJ)": -2.4, "r²SCAN-D4": 2.6, "LC-ωPBE-D3(BJ)": -8.9, "ωB97M-V in C-PCM": -3.5}}], "net_reaction": {"about": "That bond's reaction with the neutral reagent, between separate molecules in the continuum with no explicit water, each at 1 mol/L but for water, which is pure. The path's own products may differ from these, as by taking up water. Against eight measured equilibria, ωB97M-V's net reactions are 28 kJ/mol (109%) too favourable for the four in which HF replaces a borate's OH, and 6 (47%) off on average for the rest.", "smiles": "OO + [GeH3][SiH]([GeH3])[GeH3] >> O + O[Si]([GeH3])([GeH3])[GeH3]", "free_energy_at_25_C_kJ_per_mol": {"ωB97M-V": -396.9, "PBE0-D3(BJ)": -390.2, "r²SCAN-D4": -393.1, "LC-ωPBE-D3(BJ)": -397.0, "CCSD(T)": -407.9, "ωB97M-V in C-PCM": -394.5}, "energy_without_thermal_terms_by_ωB97M-V_kJ_per_mol": -412.3}, "other_saddles_or_held_points": {"about": "These are the structures' own B3LYP-D4 energies, with no thermal terms, above the reactants' complex. None is on the paths above.", "list": [{"between": ["the reactants' complex", "the products' complex"], "is_a_saddle": true, "energy_kJ_per_mol": 87.0, "changing_bonds_ang": ["Si–H 1.59", "Si–O 2.64", "H–O 1.32", "O–O 1.80"]}]}, "starts_in_the_search": 7841, "series": ["Si–H, with H or GeH₃ on the centre, in which what changes is the number of GeH₃ groups on the centre", "Si–H, with OH or GeH₃ on the centre, in which what changes is the number of GeH₃ groups on the centre", "Si–H, with F or GeH₃ on the centre, in which what changes is the number of GeH₃ groups on the centre", "Si–H, with SiH₃ or GeH₃ on the centre, in which what changes is the number of GeH₃ groups on the centre", "M–H with three M′H₃ groups, in which what changes is the elements M and M′", "Si(GeH₃)₃–H with each etchant"], "structures_ang": {"the separate cluster": ["Ge -1.909 -0.690 0.993", "Si -0.333 0.466 -0.381", "Ge 1.278 1.575 0.994", "Ge 0.770 -1.084 -1.828", "H -2.629 0.277 1.957", "H -1.181 -1.755 1.840", "H -2.979 -1.405 0.141", "H -1.051 1.481 -1.202", "H 0.602 2.580 1.951", "H 2.040 0.540 1.848", "H 2.310 2.343 0.141", "H 1.814 -0.373 -2.716", "H 1.503 -2.151 -0.988", "H -0.236 -1.806 -2.750"], "the reactants' complex": ["Ge 0.479 -2.106 2.941", "Si -1.243 -1.115 1.611", "Ge -1.049 1.267 1.640", "Ge -1.207 -2.069 -0.581", "H -2.555 -1.460 2.233", "O 0.763 0.842 -1.677", "O 1.042 0.117 -2.917", "O 1.957 3.167 -2.015", "O -1.638 1.798 -2.194", "O 2.624 -0.073 -0.051", "H 1.869 -1.815 2.339", "H 0.310 -3.639 3.015", "H 0.463 -1.550 4.381", "H 0.282 1.748 1.038", "H -1.128 1.773 3.098", "H -2.208 1.921 0.856", "H -1.728 -3.522 -0.518", "H -2.092 -1.285 -1.570", "H 0.228 -2.116 -1.144", "H 0.750 -0.786 -2.704", "H 1.492 2.280 -1.906", "H 1.326 3.719 -2.498", "H -0.731 1.427 -1.959", "H -2.085 1.899 -1.341", "H 2.197 -0.685 0.567", "H 1.882 0.262 -0.644"], "saddle 1": ["Ge -1.793 -0.794 -1.340", "Si -1.390 1.070 0.111", "Ge 0.017 2.828 -0.685", "Ge -1.644 0.748 2.467", "H -2.723 1.784 -0.130", "O 0.570 -0.059 0.369", "O 1.396 0.419 1.470", "O 0.477 -2.652 0.902", "O 2.242 -0.211 -1.668", "O 2.305 -2.994 -1.217", "H -2.321 -2.018 -0.551", "H -0.558 -1.283 -2.128", "H -2.881 -0.444 -2.386", "H -0.556 4.229 -0.356", "H 0.175 2.767 -2.224", "H 1.454 2.800 -0.103", "H -3.149 0.771 2.844", "H -1.079 -0.596 2.979", "H -0.983 1.867 3.308", "H 1.710 1.283 1.146", "H -0.418 -2.947 0.674", "H 0.466 -1.662 0.727", "H 3.051 0.240 -1.385", "H 1.602 -0.109 -0.897", "H 1.659 -2.994 -0.475", "H 2.370 -2.042 -1.452"], "intermediate 1": ["Ge 0.819 1.965 0.999", "Si 1.087 -0.135 -0.148", "Ge 3.150 0.809 -1.374", "Ge -0.029 -0.421 -2.247", "H 1.960 -1.236 0.351", "O -0.340 -0.768 0.904", "O -0.558 -2.199 0.711", "O -0.134 -0.607 3.620", "O -2.797 0.408 0.652", "O -3.179 -2.183 -0.169", "H 0.733 3.098 -0.053", "H 2.074 2.269 1.854", "H -0.402 2.133 1.938", "H 4.330 1.269 -0.444", "H 3.874 -0.237 -2.297", "H 3.014 2.041 -2.338", "H 0.798 -1.296 -3.224", "H -0.175 0.957 -2.941", "H -1.449 -1.038 -2.199", "H -1.486 -2.229 0.359", "H -0.199 -0.646 2.633", "H -0.082 0.341 3.814", "H -1.868 0.081 0.757", "H -2.749 1.073 -0.051", "H -3.236 -1.218 0.031", "H -3.157 -2.231 -1.137"], "saddle 2": ["Ge 0.328 -2.317 -1.294", "Si -1.281 -0.814 -0.329", "Ge -0.700 1.482 -0.760", "Ge -2.978 -1.025 -2.123", "H -2.396 -1.292 0.688", "O -0.909 -0.926 1.392", "O 0.686 -0.489 1.915", "O 3.013 2.440 1.621", "O 0.466 2.041 2.802", "O 2.841 -0.077 0.317", "H -0.349 -3.565 -1.919", "H 1.099 -1.630 -2.449", "H 1.387 -2.847 -0.298", "H 0.807 1.800 -0.624", "H -1.111 1.918 -2.189", "H -1.430 2.440 0.217", "H -3.666 -2.423 -2.156", "H -4.155 -0.013 -1.989", "H -2.432 -0.810 -3.567", "H 0.795 -1.197 2.569", "H 2.132 2.409 2.055", "H 3.040 1.600 1.112", "H 0.488 1.087 2.514", "H -0.219 2.447 2.249", "H 2.026 -0.306 0.834", "H 2.519 0.067 -0.585"], "the products' complex": ["Ge 1.499 1.129 -2.433", "Si 0.726 0.368 -0.287", "Ge 0.221 2.322 1.023", "Ge 2.584 -0.721 0.786", "H -2.109 -1.442 2.324", "O -0.555 -0.615 -0.416", "O -0.777 -2.428 1.505", "O -2.836 -0.828 2.572", "O -0.945 -1.799 -2.766", "O -2.916 0.479 0.080", "H 1.853 -0.054 -3.368", "H 0.433 1.973 -3.173", "H 2.768 2.007 -2.316", "H -0.981 3.110 0.443", "H -0.151 1.963 2.483", "H 1.414 3.307 1.092", "H 3.780 0.238 1.002", "H 3.114 -1.923 -0.034", "H 2.195 -1.277 2.179", "H -0.664 -1.761 0.761", "H -2.955 -0.293 1.755", "H 0.058 -2.389 1.996", "H -0.788 -1.356 -1.882", "H -0.184 -1.536 -3.305", "H -2.019 0.089 -0.150", "H -2.764 1.435 0.130"]}, "run_times": ["search by a learned potential (OrbMol-v2) plus a model of solvation (26 atoms): 775 s on 32 vCPUs (AMD EPYC).", "convergence of saddles, with the descents to their ends, by B3LYP-D4 in C-PCM water, in PySCF, 3 runs (26 atoms): 848 to 1,039 s each on 8 vCPUs (AMD EPYC, Intel Xeon).", "relaxation of the lowest candidates by B3LYP-D4 in C-PCM water, in PySCF, 4 runs (15 to 26 atoms): 36 to 694 s each on 8 vCPUs (AMD EPYC, Intel Xeon).", "vibrations by B3LYP-D4 in C-PCM water, in PySCF, 5 runs (26 atoms): 539 to 795 s each on 32 vCPUs (AMD EPYC).", "search by a learned potential (OrbMol-v2) plus a model of solvation, 3 runs (12 to 15 atoms): 23 to 329 s each on 16 vCPUs (AMD EPYC, Intel Xeon).", "relaxation of the lowest candidates by B3LYP-D4 in C-PCM water, in PySCF, 4 runs (3 to 14 atoms): 17 to 139 s each on 4 vCPUs (AMD EPYC).", "vibrations by B3LYP-D4 in C-PCM water, in PySCF, 2 runs (14 to 15 atoms): 179 to 199 s each on 16 vCPUs (AMD EPYC, Intel Xeon).", "vibrations by B3LYP-D4 in C-PCM water, in PySCF, 3 runs (3 to 12 atoms): 7 to 170 s each on 4 vCPUs (AMD EPYC).", "search by a learned potential (OrbMol-v2) plus a model of solvation, 2 runs (3 to 4 atoms): 10 to 60 s each on 4 vCPUs (AMD EPYC).", "def2-TZVPD single points in PySCF, in four functionals in SMD water, and in ωB97M-V also in C-PCM and a vacuum, 10 runs (3 to 26 atoms): 18 to 1,178 s each on 4 vCPUs (AMD EPYC, Intel Xeon)."]}